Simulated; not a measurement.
{"title": "H₂O breaking the Ge–Ge back bond of (*Ge)₃GeH, on Ge(111), with one H on each top Ge atom", "sort": "cleavage of a back bond", "process": "chemical etching, by neutral molecules or atoms in a vacuum, with no ions, light or solvent", "equation": "(*Ge)₃GeH + H₂O(g) → (*Ge)₂GeH(OH) + *GeH", "notation": "A star marks an atom that is bound to the rest of the solid, a dot a dangling bond, and (g) one molecule or atom in the gas.", "surface": "Ge(111), with one H on each top Ge atom.", "molecules": ["H₂O, water"], "series": [{"series": "A molecule breaks one of a surface atom's bonds (the proton's relay: none; the surface: Ge(111), with one H on each top Ge atom; the site: 1; the bond: to *Ge (a back bond); the atom's end groups: H; the atom's bonds to the solid: 3)", "what_changes": "the etchant", "here": "H₂O"}, {"series": "A molecule breaks one of a surface atom's bonds (the etchant: H₂O; the surface: Ge(111), with one H on each top Ge atom; the site: 1; the bond: to *Ge (a back bond); the atom's end groups: H; the atom's bonds to the solid: 3)", "what_changes": "the proton's relay", "here": "none"}, {"series": "A molecule breaks one of a surface atom's bonds (the etchant: H₂O; the proton's relay: none; the surface: Ge(111), with one H on each top Ge atom; the site: 1; the bond: to *Ge (a back bond); the atom's bonds to the solid: 3)", "what_changes": "the atom's end groups", "here": "H"}, {"series": "A molecule breaks one of a surface atom's bonds (the etchant: H₂O; the proton's relay: none; the atom's end groups: H; the atom's bonds to the solid: 3; the kind of bond: one to the solid)", "what_changes": "the surface and its site, and where an atom has unlike bonds the one that breaks", "here": "Ge(111), with one H on each top Ge atom; site 1; (*Ge)₃GeH; bond to *Ge (a back bond)"}], "method": {"slab": "The slab was cut from the bulk crystal, with 3 bilayers and an H-capped back. The lowest bilayer and its H are held. For this record DFT relaxed all but the 27 held atoms of the slab's 72 (Ge₅₄H₁₈), in a periodic cell of 12.00 by 12.00 Å at 120° (1.25 nm²) that is 25 Å high. The cell's sides and the held atoms' places were set beforehand, with our DFT code, another plane-wave PAW code.", "dft": "Plane-wave PAW DFT in VASP 6.6.1, with a cutoff of 500 eV, a 2×2 mesh of k-points shifted from Γ by 0.5 and 0.5 of a step, Gaussian smearing of 0.01 eV and a dipole correction. Each gas is one molecule in a box, at the same cutoff. The PAW datasets are VASP's Ge_GW, Ge_d, H_GW and O_GW_new, whose projectors are applied in real space on slabs. Of an element's two, the one with the d shell as valence is for its atoms in the bonds that the search named, those that leave, those bound to N, O or F before the step, and a gas's. Structures were converged on r²SCAN+rVV10's own forces, to 0.03 eV/Å unless a doubt says otherwise, by our optimiser, in which a learned potential only chooses the next point. Each energy is then a single point from a fresh start, with its total moment held at a whole number. Where a closed shell on a slab had orbitals that polarise easily, or a narrow gap, a start with opposed moments was tried too, and a triplet if that won, if the gap was narrow or, in r²SCAN+rVV10, if one atom had filled and empty levels close together. A molecule with a small gap was tried at other total moments. Other methods began from r²SCAN+rVV10's moments, and on a slab kept an open shell's total. The lowest state is given, and that search can miss a lower one. The values in HSE06-D3(BJ), rev-vdW-DF2 and RPBE are such single points on r²SCAN+rVV10's structures, and not those methods' own minima or saddles. RPBE has no dispersion term, so can put a state that dispersion binds, as it does a large adsorbed molecule, far too high. Short launches in RPBE start each run, seed its spins, and print the charges of r²SCAN+rVV10's orbitals, which they then hold still. Their energies and forces, of which VASP can warn, aren't used. HSE06's exact exchange is on VASP's coarser grid (PRECFOCK = Fast), which by an estimate puts about 1% of such cases off by 0.02 to 0.05 eV, or over 10% of a small value.", "search": "Paths were searched with the potential PET-MAD (PET-MAD-S 1.6, learned from r²SCAN without spin), with D3(BJ) added. From 3 choices of reacting atoms it relaxed 104 poses with the bonds half made, tried to climb from 10 of them to saddles, and drove the bonds from 10 other starts, and found 13 paths, repeats included. 2 of the lowest paths were then tried in DFT. The record gives one that runs downhill from the gas if there is one, and otherwise the lowest, preferring those without side reactions. Each saddle has a negative curvature in DFT, and was followed down on both sides. A lower path, or another reaction altogether, may exist. Any barrier between the gas and the path's start wasn't searched for in DFT. Beside those counts, a second search from 31 new starts, with another learned potential, offered DFT one further path. The path that is given came from it. The lowest product was also sought by a second search, from new starts.", "clusters": "A value “on a cluster” is the slab's in HSE06-D3(BJ), plus the named method's less HSE06-D3(BJ)'s on H18Ge7O, which is cut from each structure around the reacting atoms, with H on its 13 cut bonds. A gas is its own cluster. Those runs are PySCF's, all-electron and scalar-relativistic (X2C), with density fitting and no counterpoise correction. The functionals are in x2c-TZVPPall with added diffuse functions, and the VV10 and rVV10 terms are evaluated on densities that were converged without them. Whatever the cluster leaves out, such as most of a molecule's binding by dispersion, stays the hybrid's. As a test of the cut, the change from r²SCAN+rVV10 to HSE06-D3(BJ) in the barrier differs by 0.01 eV between cluster and slab, or 1% of that value. In six steps of deposition, ωB97M-V's values on a cluster lay a mean 0.07 eV (6%) from its values on the whole slab in our DFT code, mostly binding more, and 0.19 eV (25%) for one adsorption.", "zero_point_terms": "They are harmonic, from the vibrations of 13 atoms at and around the reacting bonds, with all the others held. DFT's are from central differences of 0.03 Å, which soften the turning of an X–H, so that a free H₂'s or HF's reads up to about 200i cm⁻¹. "}, "known_errors": ["Where 17 saddles from the same search were set against experiments, mostly for small molecules on silicon and metals, r²SCAN+rVV10's energy from the gas was off by 0.38 eV on average (70% of their mean size), and too low in 16. Against seven measured activation energies of eliminations from silanes, halodisilanes and germanes in the gas, r²SCAN+rVV10 with zero-point terms was off by 0.18 eV on average (8%), and missed our mark on the changes between like reactions (0.28 eV off, or about 100% of their mean size). On those molecules ωB97M-V (7%) and CCSD(T) (5%) met our marks. The highest step of one atom's removal didn't predict the measured activation energies of eight whole etches of Si and SiO₂, and missed our mark. Three of those, all by halogens or their atoms, had a stage for which no path to a stable product was found, and the other five were off by 0.8 eV on average (about 80%). These checks, and any counts of repeated searches, are from calculations in our DFT code, another code. The quickest 26 of 28 steps that were searched afresh in both codes had the same sort of outcome, though in one a search found only a part of the path. Their r²SCAN+rVV10 barriers and other energies differed by a mean 0.018 eV (under 2%), and by at most 0.05 eV but for two reaction energies (0.13 and 0.28 eV), whose searches probably found different products. The other 2 weren't compared.", "In a random 44 steps with a whole barrier, a harder search from another seed moved that by a mean 0.04 eV (3%), and lowered no highest saddle by over 0.05 eV, but in two it found only a barrier 0.3 or 0.5 eV (5 or 48%) higher. Of eight with a partial or stray path, it lowered one by 1.05 eV (75% of those barriers' mean). Of 11 with no barrier, it gave a saddle in one. ", "Energies are electronic ones, extrapolated to no smearing, with no zero-point, thermal or entropy terms and no spin–orbit coupling. They hold for this slab and coverage, and the slab's size wasn't varied for this case."], "reacting_bonds": {"mechanism_searched": "The reacting Ge atom gains OH, and the Ge atom from which it parts gains H.", "site_and_mechanism": "directly", "bonds_to_form": ["Ge46–O73", "Ge40–H74"], "bonds_to_break": ["O73–H74", "Ge46–Ge40"]}, "outcome": "One saddle was found on the path.", "values": [{"quantity": "barrier", "definition": "The energy of the saddle less that of the path's start.", "eV": {"r²SCAN+rVV10": 1.96, "HSE06-D3(BJ)": 2.12, "rev-vdW-DF2": 1.92, "RPBE": 2.24, "ωB97M-V on a cluster": 2.17}, "agreement": "The slab's 3 methods with dispersion span 0.20 eV, or 10% of r²SCAN+rVV10's value.", "zero_point_term_to_add_eV": {"r²SCAN+rVV10": -0.09}}, {"quantity": "saddle's energy from the gas", "definition": "The energy of the saddle less that of the reactants apart. It's negative where the saddle lies below the gas's level.", "eV": {"r²SCAN+rVV10": 1.84, "HSE06-D3(BJ)": 2.01, "rev-vdW-DF2": 1.81, "RPBE": 2.3, "ωB97M-V on a cluster": 2.06}, "agreement": "The slab's 3 methods with dispersion agree on the sign, and span 0.20 eV, or 11% of r²SCAN+rVV10's value. RPBE, without dispersion, has the same sign as r²SCAN+rVV10.", "zero_point_term_to_add_eV": {"r²SCAN+rVV10": -0.06}}, {"quantity": "reverse barrier", "definition": "The energy of the saddle less that of the path's end.", "eV": {"r²SCAN+rVV10": 0.94, "HSE06-D3(BJ)": 0.97, "rev-vdW-DF2": 0.9, "RPBE": 0.95, "ωB97M-V on a cluster": 1.12}, "agreement": "The slab's 3 methods with dispersion span 0.07 eV, or 7% of r²SCAN+rVV10's value.", "zero_point_term_to_add_eV": {"r²SCAN+rVV10": -0.06}}, {"quantity": "largest rise", "definition": "Each method's own largest rise from one state to a later one, between the reactants and the products, among the states that it calculated. In r²SCAN+rVV10 it's from the path's start to the saddle.", "eV": {"r²SCAN+rVV10": 1.96, "HSE06-D3(BJ)": 2.12, "rev-vdW-DF2": 1.92, "RPBE": 2.3, "ωB97M-V on a cluster": 2.17}, "agreement": "The slab's 3 methods with dispersion span 0.20 eV, or 10% of r²SCAN+rVV10's value.", "zero_point_term_to_add_eV": {"r²SCAN+rVV10": -0.09}}, {"quantity": "adsorption energy", "definition": "The energy of the path's start less that of the reactants apart. It's negative where the gas binds, before it reacts. Only places near the reacting sites were searched.", "eV": {"r²SCAN+rVV10": -0.12, "HSE06-D3(BJ)": -0.11, "rev-vdW-DF2": -0.11, "RPBE": 0.06, "ωB97M-V on a cluster": -0.11}, "agreement": "The slab's 3 methods with dispersion agree on the sign, and span 0.01 eV, or 8% of r²SCAN+rVV10's value. RPBE, without dispersion, has the opposite sign to r²SCAN+rVV10.", "zero_point_term_to_add_eV": {"r²SCAN+rVV10": 0.03}}, {"quantity": "reaction energy", "definition": "The energy of the path's end less that of the reactants apart. It's negative where the step releases energy. The product is the minimum in which this path ends, and may not be the lowest.", "eV": {"r²SCAN+rVV10": 0.9, "HSE06-D3(BJ)": 1.04, "rev-vdW-DF2": 0.91, "RPBE": 1.34, "ωB97M-V on a cluster": 0.94}, "agreement": "The slab's 3 methods with dispersion agree on the sign, and span 0.14 eV, or 16% of r²SCAN+rVV10's value. RPBE, without dispersion, has the same sign as r²SCAN+rVV10.", "zero_point_term_to_add_eV": {"r²SCAN+rVV10": 0.0}}], "rate_constants": {"about": "log₁₀ of rates in s⁻¹ over one saddle at one site, by harmonic transition-state theory. Each takes its method's energies, and r²SCAN+rVV10's quantum vibrations of the atoms that the zero-point terms cover, with those under 50 cm⁻¹ raised to that. The spread is that of the methods with dispersion. It isn't the whole error, since tunnelling, other paths, anharmonic motion and the other atoms' entropy are left out. None is given where a barrier is too low for the theory, or from a molecule that the method binds by under 3kT. They haven't been checked against measurements, and aren't rates of growth or etching.", "tables": [{"of": "From the gas over the saddle. It's for a free site and an ideal gas at 1 Torr, and holds while adsorbed molecules mostly desorb again. None is given where they would mostly fill the site.", "rates": [{"celsius": 25, "log10_per_second": {"r²SCAN+rVV10": -27.3, "HSE06-D3(BJ)": -30.1, "rev-vdW-DF2": -26.8, "RPBE": -35.0, "ωB97M-V on a cluster": -31.0}, "spread_in_decades": 4.2}, {"celsius": 250, "log10_per_second": {"r²SCAN+rVV10": -14.5, "HSE06-D3(BJ)": -16.1, "rev-vdW-DF2": -14.2, "RPBE": -18.9, "ωB97M-V on a cluster": -16.6}, "spread_in_decades": 2.4}, {"celsius": 600, "log10_per_second": {"r²SCAN+rVV10": -7.5, "HSE06-D3(BJ)": -8.5, "rev-vdW-DF2": -7.4, "RPBE": -10.1, "ωB97M-V on a cluster": -8.8}, "spread_in_decades": 1.4}]}, {"of": "From the path's start over the saddle. The molecule can desorb instead, so this doesn't rank gases by how readily they react.", "rates": [{"celsius": 25, "log10_per_second": {"r²SCAN+rVV10": -21.2, "HSE06-D3(BJ)": -23.9, "rev-vdW-DF2": -20.5, "RPBE": null, "ωB97M-V on a cluster": -24.7}, "spread_in_decades": 4.2}]}, {"of": "Backwards from the path's end over the saddle.", "rates": [{"celsius": 25, "log10_per_second": {"r²SCAN+rVV10": -2.3, "HSE06-D3(BJ)": -2.8, "rev-vdW-DF2": -1.7, "RPBE": -2.6, "ωB97M-V on a cluster": -5.4}, "spread_in_decades": 3.7}, {"celsius": 250, "log10_per_second": {"r²SCAN+rVV10": 4.2, "HSE06-D3(BJ)": 3.9, "rev-vdW-DF2": 4.6, "RPBE": 4.0, "ωB97M-V on a cluster": 2.4}, "spread_in_decades": 2.2}, {"celsius": 600, "log10_per_second": {"r²SCAN+rVV10": 7.6, "HSE06-D3(BJ)": 7.5, "rev-vdW-DF2": 7.9, "RPBE": 7.6, "ωB97M-V on a cluster": 6.6}, "spread_in_decades": 1.3}]}]}, "notes": ["A separate search over sites and conformers found no product of this equation alone that lies more than 0.05 eV below this path's."], "states": {"about": "All of these are r²SCAN+rVV10's, unless a key names another method. An atom's number is its place in the cell, and a bonded neighbour is any atom within about 1.3 times the sum of the covalent radii, which at a saddle can be a mere contact. Energies count from the surface before the step, with any arriving gas far away. An imaginary wavenumber is from DFT's curvature along a direction that the optimiser's model gave, so its size is roughly a lower limit. Stiff vibrations are the harmonic ones above 1300 cm⁻¹, of the atoms around the reacting bonds alone. A slab's gap and edges are those of the whole thin slab at its k-points, surface states and underside included, so they aren't the material's own. Those points omit Γ, so they can overstate even the slab's gap, and serve only to compare states. Where a molecule has no bound empty level, its LUMO is a state of its box. The dipole is the whole cell's, and is positive where its positive end is on top. Bader's charges are left out where their basins were doubtful, and on a slab with covalent bonds between like atoms, where their signs can mislead. Hirshfeld's are on another scale, and are usually several times smaller. ", "in_order": [{"state": "the surface before the step", "is": "a minimum", "lengths_Å": {"Ge46–Ge40": 2.44}, "stiff_vibrations_per_cm": [2039, 2061, 2065], "bonded_neighbours_Å": {"Ge40": "Ge46 2.44, Ge50 2.44, Ge49 2.44, Ge31 2.44", "Ge46": "H64 1.54, Ge40 2.44, Ge39 2.44, Ge37 2.44"}, "hirshfeld_charges_e": {"Ge40": 0.0, "Ge46": 0.06}, "gap_eV": {"r²SCAN+rVV10": 1.49, "HSE06-D3(BJ)": 1.82}, "band_edges_from_the_vacuum_eV": {"r²SCAN+rVV10": {"highest_filled": -4.69, "lowest_empty": -3.21}, "HSE06-D3(BJ)": {"highest_filled": -4.86, "lowest_empty": -3.04}}, "dipole_e_Å": 0.0}, {"state": "the arriving gas", "is": "a molecule of H₂O", "lengths_Å": {"O73–H74": 0.96}, "stiff_vibrations_per_cm": [1629, 3778, 3882], "bonded_neighbours_Å": {"O73": "H74 0.96, H75 0.96", "H74": "O73 0.96"}, "hirshfeld_charges_e": {"O73": -0.31, "H74": 0.15}, "homo_lumo_gap_eV": {"r²SCAN+rVV10": 7.19, "HSE06-D3(BJ)": 7.95}}, {"state": "the path's start", "is": "a minimum", "energy_eV": -0.12, "lengths_Å": {"Ge46–O73": 3.88, "Ge40–H74": 3.65, "O73–H74": 0.96, "Ge46–Ge40": 2.44}, "stiff_vibrations_per_cm": [1627, 2034, 2068, 2081, 3762, 3862], "bonded_neighbours_Å": {"Ge40": "Ge46 2.44, Ge50 2.44, Ge49 2.44, Ge31 2.45", "Ge46": "H64 1.54, Ge39 2.44, Ge40 2.44, Ge37 2.44", "O73": "H75 0.96, H74 0.96", "H74": "O73 0.96"}, "hirshfeld_charges_e": {"Ge40": 0.01, "Ge46": 0.06, "O73": -0.29, "H74": 0.14}, "gap_eV": {"r²SCAN+rVV10": 1.48, "HSE06-D3(BJ)": 1.82}, "dipole_e_Å": 0.0}, {"state": "the saddle", "is": "a saddle", "energy_eV": 1.84, "lengths_Å": {"Ge46–O73": 1.92, "Ge40–H74": 1.73, "O73–H74": 1.25, "Ge46–Ge40": 3.4}, "angles_deg": {"H74–O73–Ge46": 85, "Ge40–Ge46–O73": 61, "O73–H74–Ge40": 176, "Ge46–Ge40–H74": 35}, "imaginary_wavenumber_per_cm": 786, "stiff_vibrations_per_cm": [2031, 2033, 2056, 3704], "bonded_neighbours_Å": {"Ge40": "H74 1.73, Ge50 2.42, Ge31 2.42, Ge49 2.42", "Ge46": "H64 1.55, O73 1.92, Ge37 2.42, Ge39 2.42", "O73": "H75 0.97, H74 1.25, Ge46 1.92", "H74": "O73 1.25, Ge40 1.73"}, "hirshfeld_charges_e": {"Ge40": -0.05, "Ge46": 0.2, "O73": -0.2, "H74": 0.01}, "gap_eV": {"r²SCAN+rVV10": 1.42, "HSE06-D3(BJ)": 1.76}, "dipole_e_Å": 0.1}, {"state": "the path's end", "is": "a minimum", "energy_eV": 0.9, "lengths_Å": {"Ge46–O73": 1.82, "Ge40–H74": 1.54, "O73–H74": 2.38, "Ge46–Ge40": 3.48}, "stiff_vibrations_per_cm": [1970, 2050, 2082, 2086, 3792], "bonded_neighbours_Å": {"Ge40": "H74 1.54, Ge31 2.40, Ge49 2.41, Ge50 2.41", "Ge46": "H64 1.56, O73 1.82, Ge39 2.45, Ge37 2.45", "O73": "H75 0.96, Ge46 1.82", "H74": "Ge40 1.54"}, "hirshfeld_charges_e": {"Ge40": 0.06, "Ge46": 0.21, "O73": -0.3, "H74": -0.08}, "gap_eV": {"r²SCAN+rVV10": 1.55, "HSE06-D3(BJ)": 1.88}, "dipole_e_Å": 0.11}]}, "structures": {"about": "Positions in Å of the reacting groups and the atoms that hold them, with the vacuum along +z. The minima and saddles are r²SCAN+rVV10's. The slab is periodic in its plane, so two bonded atoms may be printed a cell apart.", "the path's start": "Ge31 5.99 8.08 11.64; Ge37 2.00 8.08 14.05; Ge39 4.00 4.62 14.04; Ge40 5.99 8.08 14.09; Ge46 3.99 6.92 14.85; Ge49 8.00 6.92 14.83; Ge50 6.00 10.40 14.85; H64 3.96 6.89 16.39; O73 5.94 8.20 17.95; H74 6.83 8.39 17.63; H75 6.01 7.30 18.28", "the saddle": "Ge31 5.99 8.08 11.62; Ge37 1.92 8.12 14.09; Ge39 3.98 4.52 14.07; Ge40 5.93 8.04 14.04; Ge46 3.20 6.46 15.30; Ge49 7.99 6.99 14.78; Ge50 6.05 10.33 14.79; H64 2.30 5.92 16.44; O73 4.46 7.26 16.51; H74 5.11 7.55 15.48; H75 4.95 6.59 17.01", "the path's end": "Ge31 6.08 8.12 11.52; Ge37 1.93 8.05 14.14; Ge39 3.94 4.55 14.14; Ge40 6.07 8.12 13.92; Ge46 3.37 6.55 15.45; Ge49 7.94 6.90 14.83; Ge50 5.95 10.34 14.84; H64 2.44 6.02 16.58; O73 4.69 7.32 16.42; H74 4.75 7.35 14.04; H75 4.51 7.19 17.36"}, "run_times": ["search for the step's paths with the learned potential PET-MAD and D3(BJ) (75 atoms): 860 s on 16 vCPUs (AMD EPYC).", "starts for a second search with the learned potential PET-MAD and D3(BJ) (75 atoms): 252 s on 8 vCPUs (AMD EPYC).", "searches for saddles and their ends with a learned potential, and not DFT (75 atoms): 53 s on one shared H100.", "single points on a second search's paths with the learned potential PET-MAD and D3(BJ) (75 atoms): 25 s on 4 vCPUs (Intel Xeon).", "search for the lowest product with the learned potential PET-MAD and D3(BJ) (75 atoms): 220 s on 16 vCPUs (AMD EPYC).", "first guesses at the step's saddles with the learned potential PET-MAD and D3(BJ) (75 atoms): 177 s on 16 vCPUs (AMD EPYC).", "relaxations with a learned potential, and not DFT (75 atoms): 37 s on one shared H100.", "checks of the proposed structures with the learned potential PET-MAD and D3(BJ) (75 atoms): 22 s on 8 vCPUs (Intel Xeon).", "single points of a molecule or a capped cluster in HSE06-D3(BJ), ωB97M-V, r²SCAN+rVV10, in a triple-zeta basis, in PySCF, 4 runs (23 to 26 atoms): 204 to 330 s each on 16 vCPUs (AMD EPYC).", "single points of a molecule or a capped cluster in HSE06-D3(BJ), ωB97M-V, r²SCAN+rVV10, in a triple-zeta basis, in PySCF (3 atoms): 12 s on 8 vCPUs (AMD EPYC)."]}